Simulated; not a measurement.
{"formula": "TaVMo2", "space_group": "P4/mmm", "property": "relaxed structure and formation energy", "method": {"name": "r²SCAN", "program": "dft", "known_error": "On alloys and other crystals with few anions or none in our tests, it missed measured formation enthalpies by 0.05 eV per atom and volumes by 1.5% on average. Its competing phases and elements may have used any of our builds. Put on one zero, their energies agreed within 0.13 meV per atom in nine of ten, but about one magnetic run in fifty ended in another state."}, "notes": ["A learned potential took the relaxation's first steps, and DFT finished it. No distortion of lower symmetry was looked for, except any that an order of spins or orbitals brings, so the crystal may be unstable against one.", "The values with spin–orbit coupling rest on a further run, with no atom moved. All the others leave it out.", "The hull is built from a list of measured and predicted phases of these elements, in the same method. Most of those were relaxed by a learned potential and then loosely by DFT, which in a few left the potential's cell as it was.", "In our tests the cohesive energies of 22 transition metals missed by 0.4 eV per atom on average, and a compound carries its elements' errors in proportion.", "The states at the Fermi level are averaged over about 0.1 eV.", "The formation energy is relative to bcc Ta, bcc V and bcc Mo."], "structure": {"cell": {"a": 3.143, "c": 6.278}, "sites": [["Ta", "1a", 0, 0, 0], ["V", "1b", 0, 0, 0.5], ["Mo", "2h", 0.5, 0.5, 0.2603]], "relaxed_in": "r²SCAN", "before_relaxation": {"source": "a calculated one from the Alexandria database", "space_group": "P4/mmm", "cell": {"a": 3.16, "c": 6.306}, "sites": [["Ta", "1a", 0, 0, 0], ["V", "1b", 0, 0, 0.5], ["Mo", "2h", 0.5, 0.5, 0.2604]]}}, "values": {"formation_energy_eV_per_atom": -0.133, "energy_above_hull_meV_per_atom": 41, "cohesive_energy_eV_per_atom": 6.11, "band_gap_eV": 0.0, "states_at_fermi_level_per_eV_per_atom": 0.62, "unenhanced_sommerfeld_coefficient_mJ_per_K2_per_mol_of_atoms": 1.47, "density_g_per_cm3": 11.35, "volume_Å3_per_atom": 15.51, "magnetic_order": "none", "formation_energy_with_spin_orbit_eV_per_atom": -0.136, "band_gap_with_spin_orbit_eV": 0.0, "states_at_fermi_level_with_spin_orbit_per_eV_per_atom": 0.61, "dimensions_of_bonding": 3, "is_polar": false, "nearest_neighbours_Å": {"V–Mo": 2.68, "Ta–Mo": 2.76}, "neighbours": {"Ta": "8 Mo at 2.76 Å, 2 V at 3.14 Å and 4 Ta at 3.14 Å", "V": "8 Mo at 2.68 Å, 2 Ta at 3.14 Å and 4 V at 3.14 Å", "Mo": "4 V at 2.68 Å, 4 Ta at 2.76 Å and 6 Mo (1 at 3.01, 4 at 3.14 and 1 at 3.27 Å)"}, "lowest_mixture_of_other_formulas": [{"formula": "Ta2Mo3", "space_group": "I4/mmm", "share_of_atoms": 0.433, "formation_energy_eV_per_atom": -0.199, "structure_is_from": "Alexandria"}, {"formula": "V2Mo3", "space_group": "R-3m", "share_of_atoms": 0.337, "formation_energy_eV_per_atom": -0.137, "structure_is_from": "Alexandria"}, {"formula": "Ta2V3Mo", "space_group": "R-3m", "share_of_atoms": 0.231, "formation_energy_eV_per_atom": -0.18, "structure_is_from": "Alexandria"}], "energy_above_that_mixture_meV_per_atom": 41}, "notes_on_the_results": {"notes": ["Another structure of this formula, one from Alexandria in space group Pmma, lies 3 meV per atom below the crystal, which counts as a tie, and has nearly the same volume.", "No lower state came from starting with parallel or opposed spins."]}, "run_times": {"relaxation_and_ground_state": ["The learned potential PET-OMat, first guess at the structure, which DFT may not use (4 atoms): 10 s on 4 vCPUs (AMD EPYC).", "r²SCAN single point, 9 runs: from 4 s (4 atoms, 512 k-points, light settings) to 16 s (8 atoms, 256 k-points, spin-polarised, light settings) on 4 vCPUs (AMD EPYC), summing to 82 s.", "r²SCAN relaxation (4 atoms, 576 k-points, 4 steps): 8 s on 4 vCPUs (AMD EPYC).", "r²SCAN relaxation (4 atoms, 3,388 k-points, 6 steps): 13 s on 16 vCPUs (AMD EPYC).", "r²SCAN single point with band energies (4 atoms, 810 k-points, bands at 306 k-points): 9 s on 4 vCPUs (AMD EPYC).", "r²SCAN single point with density of states (4 atoms, 2,250 k-points): 15 s on 4 vCPUs (AMD EPYC).", "r²SCAN+SOC single point with density of states (4 atoms, 2,250 k-points): 14 s on 16 vCPUs (AMD EPYC).", "Together these used 15 vCPU-minutes."]}}